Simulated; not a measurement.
{"film": "amorphous In–Ga–Zn oxide (In:Ga:Zn = 1:3:2)", "defect": "one added H", "series": "Added H atoms in amorphous In–Ga–Zn oxide (In:Ga:Zn = 1:3:2), from site to site", "method": "Plane-wave PAW DFT in our DFT code, at the one k-point (¼, ¼, ¼) and at the film's own fixed lattice. r²SCAN found the structures, with the middle of a smooth cutoff at 330 eV in the searches and then at 540 eV. HSE06, DD-PBE0 and HISS are single points at those structures, at 510 eV. DD-PBE0 has 1/ε∞ = 0.294 of exact exchange, by the film's calculated ε∞, and HISS is a double range-separated hybrid. An even number of electrons was relaxed without spin, and then tested for a lower magnetic state in r²SCAN, but in the hybrids only at saddles with a narrow gap. \"HSE06, relaxed\" is no single point, but has each structure converged again in HSE06. At each charge DFT relaxed starting structures about the site, and for a full shell that stayed there a learned potential proposed more. The lowest form at the site was taken, which needn't be the lowest in the cell. Where hops were searched, it then settled, step by step, into any lower minimum that it reaches with its electrons kept, either over less than 0.2 eV or, if that minimum is no hop away, by a way no higher than its lowest hop. Values are for the settled form unless they say otherwise. H was searched throughout one sphere, of radius 3.5 Å about an O, so its forms lie at different places. At +1 it's a hydroxyl. At −1 it was searched as H⁻ on metal, and separately as a hydroxyl beside two electrons that metals trap within 4.2 Å of the H, and a level takes the lower of those in each method unless it says otherwise. That second search mostly began by drawing two metals together as the O between them made way. It had no learned potential, hops or settling, so how fast its form arises is unknown, and charge 0 wasn't started from it. A formation energy has the Fermi level at the conduction edge, counts O from ½O₂ and H from ½H₂ at rest, and has Kumagai and Oba's correction for a charge's images. A level (q/q′) is the Fermi level at which those charges tie. Levels are counted from the same method's conduction edge in the perfect cell, with its atoms at rest, so a negative one is in the gap and a positive one in the band. That edge is at Γ, from a 2×2×2 mesh. Electrons that spread over more than a quarter of the atoms are the band's, and give no value. Atoms' shares and charges, lengths and harmonic wavenumbers are r²SCAN's. A free energy adds the ideal gas and three modes for each atom that comes or goes, and no other change in the film's vibrations or edges. To see whether the glass itself had relaxed, each full shell's form was undone, with any missing O put back in the best of up to 25 holes. A form one hop away wasn't, and may include such a gain. It's the end of one of the lowest few hops, and others may end lower. In, Ga and Zn count as bonded to O within 2.65, 2.35 and 2.5 Å, and to H within 2.45, 2.2 and 2.25. A bond to O is broken or made if it passes that by 0.15 Å on both sides. Coordinates are in Å from the O, the vacant site, the H or the middle of two H.", "film's_making": "The film is modelled by 8 cubic, periodic and stoichiometric cells of 168 atoms, with no surface and no hydrogen of their own. A learned potential cooled each from a melt, at 10 K/ps from 1,900 to 700 K, at no pressure. r²SCAN relaxed the cells to zero pressure, though a cube keeps a shear stress of about 1 GPa, and aged them: it put a vacancy (neutral, and +2) or a proton at each O, or a hydride beside each metal atom, relaxed, undid that and relaxed again, and kept any form that was over 0.04 eV lower with no O–O or metal–metal bond. A wider search can still find lower ones. A sputtered or ALD film isn't made so, and its structure may differ.", "known_errors": "At 34 sites r²SCAN's search was repeated with twice the effort and another seed. Of their 60 forms, 49 kept their energy within 0.05 eV. Seven came out lower, by up to 0.4 eV (about 30% of r²SCAN's gap), and four higher, by up to 0.75. Forms in five compositions were relaxed again in cells eight times as large, in r²SCAN at the lower cutoff and with no new search. Some bare vacancies then gave their electrons to the band, and fell by 0.4 to 1.5 eV (30% of r²SCAN's gap or more), so the small cell can hold forms that a film wouldn't. They were all three neutral ones whose filled level lay within 0.3 eV of the conduction edge, three of 13 from there to 0.7, and seven of nine at +1 within 0.6, but none of 13 deeper forms. With electrons kept at the defect, 39 levels moved by 0.05 eV (root mean square; 4% of that gap), and 81 formation energies by 0.06, but 20 others, in which more than five atoms move over 0.5 Å, by 0.18 (15%). At the same structures, 16 r²SCAN levels differed in VASP by 0.04 eV, and 40 formation energies by 0.07 (root mean squares; 3 and 5% of the gap). From each method's conduction edge, 29 levels lay on average 0.57 eV higher in r²SCAN than in the RPA with G₀W₀'s edge, and 0.40 higher in HSE06 (19 and 14% of G₀W₀'s gap). DD-PBE0's and HISS's differed from the RPA's by 2 and 5% of it (root mean squares), though their gaps are 17% wider. Those tests were made before the hydroxyl was searched at −1. With about twice the starts its energy stayed within 0.05 eV at 17 of 24 sites, fell at six, by up to 0.3 eV (about 25% of r²SCAN's gap), and rose at one, by 0.4. A site then also starts from the whole cell's other minima, which lowered about one in eight, by a median of 0.3 eV and up to 1.2. Others may be missed by as much. In cells eight times as large, 20 forms with two electrons trapped beside one H were relaxed again too. Five of the nine whose filled level lay over r²SCAN's conduction edge or within 0.3 eV of it gave them to the band, but none of 11 deeper ones. With their electrons kept, their levels moved by 0.05 eV (root mean square; 3% of r²SCAN's gap). With the hydroxyl, 13 r²SCAN levels differed in VASP by 0.02 eV (2% of the gap), and 11 lay on average 0.57 eV over the RPA's, HSE06's 0.36 over, DD-PBE0's 0.04 under and HISS's 0.06 over (19, 12, 1 and 2% of G₀W₀'s gap). The correction for images puts its whole charge at the H, which by a model of two point charges lowers its level by about 0.02 eV.", "lab_check": "We found no measured thermodynamic level or formation energy of this defect in an amorphous film, so those and their trends with composition are unchecked. r²SCAN and HSE06 make H a shallow donor in crystalline ZnO, In₂O₃ and β-Ga₂O₃, as H or muonium is observed to be, while DD-PBE0 and HISS put its (+1/−1) level 0.3 eV under β-Ga₂O₃'s conduction edge. In dense amorphous InGaZnO₄ each method makes the lowest H⁺ stabler than the lowest H⁻ up to the conduction edge, in all eight cells, and in HSE06 no neutral atom was stable at any of 58 sites, as measured carriers and muons imply. A hydroxyl beside two trapped electrons, which was searched after that check, is stabler than the cell's lowest H⁺ at the edge in one of them in DD-PBE0 and HISS, and in none in r²SCAN or HSE06. With no bar set, H⁻'s filled level there (at the 50 or so sites where it stood out from the valence band) was on average 27% shallower in HSE06 than a measured state that grows with H but may be OH's, and 3 to 6% deeper in HISS and DD-PBE0. Five of hydrogen's harmonic wavenumbers in crystalline ZnO and In₂O₃ were 5.3% from measured ones in r²SCAN (root mean square, with the stretches' anharmonicity taken out), which just misses our bar of 5%. HSE06's gap of amorphous InGaZnO₄ is 21% under measured ones, and DD-PBE0's and HISS's are 8 to 9% over.", "cell": {"atoms": "In12 Ga36 Zn24 O96", "side_Å": 12.92, "film's_density_g/cm³": 5.48}, "site": "cell 4, site 126, an O that was chosen at random, apart from its cell's others", "cell's_gap_eV": {"r²SCAN": 1.77, "HSE06": 2.94, "DD-PBE0": 4.08, "HISS": 3.84, "HSE06, relaxed": 2.99}, "calculated_static_permittivity_in_the_correction": 11.3, "charges": [{"charge": "+1", "starting_structures": "56, of which 15 went to another place or bonding", "hydrogen_is": "a hydroxyl", "hydrogen": [{"nearest_O_Å": 0.993, "next_O_Å": 1.56, "between_those_O_Å": 2.54, "nearest_O's_metals": "Zn at 1.91 Å (4 O), Zn at 2.01 Å (4 O), Zn at 2.09 Å (5 O)", "Bader_charge_e": 0.62}], "from_the_chosen_site_Å": 3.77, "film's_change": {"furthest_move": "O by 1.03 Å", "move_over_0.5_Å": "2 O and 2 Ga", "bonds_broken": "2 Ga–O and 2 Zn–O", "bonds_made": "1 Ga–O and 3 Zn–O"}, "atoms_within_3.5_Å_xyz": "H 0.00 0.00 0.00; O 0.55 0.36 -0.75; O -1.04 -0.73 0.91; Ga -2.21 -0.44 -0.52; Zn 2.25 -0.63 -0.34; Zn 0.01 2.13 -1.19; Ga 0.01 -2.24 1.42; Zn 0.25 -0.58 -2.59; O 0.45 2.07 1.67; O 1.80 -1.75 1.24; O -1.51 -1.42 -1.90; In -1.19 0.93 2.40; O -2.57 1.23 -1.13; O 2.09 -1.34 -2.14; O 3.14 0.97 0.38; Ga 2.25 1.66 1.83; O -0.36 1.35 -3.11; O -0.32 -3.48 0.00", "H's_wavenumbers_cm⁻¹": [3067, 1210, 972], "formation_energy_eV": {"r²SCAN": -0.76, "HSE06": -0.67, "DD-PBE0": -0.23, "HISS": -0.43, "HSE06, relaxed": -0.64}, "of_which_the_images'_correction_in_r²SCAN_eV": 0.1}, {"charge": "0", "searched_without": "any start from the hydroxyl beside trapped electrons, which with one electron may be a form too, and the lowest", "starting_structures": "2, of which 1 gave electrons to the conduction band", "hydrogen_is": "H on metal", "hydrogen": [{"nearest_O_Å": 2.253, "its_metals": "Zn at 1.62 Å (3 O), In at 2.17 Å (4 O)", "Bader_charge_e": -0.34}], "from_the_chosen_site_Å": 1.12, "film's_change": {"furthest_move": "O by 1.17 Å", "move_over_0.5_Å": "2 O, 1 Ga and 1 Zn", "bonds_broken": "1 In–O, 1 Ga–O and 1 Zn–O", "bonds_made": "2 Ga–O"}, "formation_energy_eV": {"r²SCAN": 2.83, "HSE06": 3.32, "DD-PBE0": 3.4, "HISS": 3.5}}, {"charge": "−1", "searched_as": "H⁻ on metal", "starting_structures": "45, of which 10 went to another place or bonding and 3 gave electrons to the conduction band", "hydrogen_is": "H on metal", "hydrogen": [{"nearest_O_Å": 2.352, "its_metals": "Zn at 1.61 Å (3 O), In at 2.06 Å (4 O)", "Bader_charge_e": -0.44}], "from_the_chosen_site_Å": 1.13, "film's_change": {"furthest_move": "O by 1.28 Å", "move_over_0.5_Å": "2 O, 1 Ga and 1 Zn", "bonds_broken": "1 In–O, 1 Ga–O and 1 Zn–O", "bonds_made": "2 Ga–O"}, "atoms_within_3.5_Å_xyz": "H 0.00 0.00 0.00; Zn 0.77 -0.78 1.18; In -0.48 1.98 0.26; O -2.31 -0.37 0.28; Ga -1.76 -0.96 -1.36; O 1.26 1.91 -0.88; O 1.91 -2.01 0.18; O 1.96 0.80 1.85; O -0.86 1.52 2.27; O -0.51 -2.24 -1.74; O -1.81 0.58 -2.37; Ga 1.30 -2.33 -1.55; Ga 2.61 1.87 0.37; O 0.29 -1.93 2.63; O -2.43 2.29 -0.29; O 2.20 -0.96 -2.40", "H's_wavenumbers_cm⁻¹": [1565, 888, 749], "highest_filled_Kohn–Sham_level_with_over_8%_on_H,_where_near_or_over_the_valence_edge_eV": {"r²SCAN": -1.51, "HSE06": -2.54, "DD-PBE0": -3.65, "HISS": -3.39, "HSE06, relaxed": -2.54}, "formation_energy_eV": {"r²SCAN": 1.33, "HSE06": 1.01, "DD-PBE0": 0.46, "HISS": 0.47, "HSE06, relaxed": 0.99}, "of_which_the_images'_correction_in_r²SCAN_eV": 0.12, "to_add_for_a_free_energy_eV": {"for its H, against 0.05 bar of H₂": {"100 °C": 0.31}}}, {"charge": "−1", "searched_as": "a hydroxyl beside two trapped electrons", "starting_structures": "88, of which 26 gave electrons to the conduction band, 18 went to another place or bonding and 2 trapped their charge elsewhere in the film", "hydrogen_is": "a hydroxyl", "hydrogen": [{"nearest_O_Å": 1.046, "next_O_Å": 1.43, "between_those_O_Å": 2.47, "nearest_O's_metals": "Ga at 1.86 Å (4 O), Ga at 1.87 Å (4 O)", "Bader_charge_e": 0.64}], "trapped_electrons": {"of_the_highest_filled_level": "In with 2 O has 38% (and gains 1.02 e)"}, "from_the_chosen_site_Å": 2.8, "film's_change": {"furthest_move": "O by 1.04 Å", "move_over_0.5_Å": "3 O and 1 In", "bonds_broken": "3 In–O", "bonds_made": "1 Ga–O"}, "atoms_within_3.5_Å_xyz": "H 0.00 0.00 0.00; O 0.29 -0.73 -0.69; O -0.41 0.83 1.09; Ga 0.45 -2.30 0.30; Ga 0.87 0.20 -2.20; O 0.19 1.79 -1.79; In -2.34 0.11 -1.04; In 1.35 0.66 2.12; O 0.92 -1.66 1.98; Ga -1.99 0.60 2.23; Zn -0.93 2.71 1.28; O 3.05 0.33 0.91; O -1.18 -3.08 -0.04; O -3.02 -0.71 1.15", "H's_wavenumbers_cm⁻¹": [2188, 1370, 1172], "trapped_electrons'_Kohn–Sham_level_eV": {"r²SCAN": -0.15, "HSE06": -0.72, "DD-PBE0": -1.67, "HISS": -1.14, "HSE06, relaxed": -0.84}, "formation_energy_eV": {"r²SCAN": 1.1, "HSE06": 0.8, "DD-PBE0": 0.39, "HISS": 0.71, "HSE06, relaxed": 0.77}, "of_which_the_images'_correction_in_r²SCAN_eV": 0.13, "to_add_for_a_free_energy_eV": {"for its H, against 0.05 bar of H₂": {"100 °C": 0.41}}, "relaxed_at_+1,_in_r²SCAN_at_the_lower_cutoff": {"over_the_form_given_at_+1_eV": 1.27, "film's_furthest_atom_from_its_first_place_Å": 0.33}}], "level_(+1/−1)_from_the_conduction_edge_eV": {"r²SCAN": 0.93, "HSE06": 0.74, "DD-PBE0": 0.31, "HISS": 0.45, "HSE06, relaxed": 0.71}, "that_level_with_each_form_at_−1_eV": {"searched as H⁻ on metal": {"r²SCAN": 1.04, "HSE06": 0.84, "DD-PBE0": 0.34, "HISS": 0.45, "HSE06, relaxed": 0.81}, "searched as a hydroxyl beside two trapped electrons": {"r²SCAN": 0.93, "HSE06": 0.74, "DD-PBE0": 0.31, "HISS": 0.57, "HSE06, relaxed": 0.71}}, "stable_charge_at_the_conduction_edge,_before_any_hop": {"r²SCAN": "+1", "HSE06": "+1", "DD-PBE0": "+1", "HISS": "+1", "HSE06, relaxed": "+1"}, "those_methods_agree_on_it": true, "repeats": [{"method": "r²SCAN in VASP 6.6.1, with its usual PAW potentials (In_d, Ga_d, Zn, O and H), at 600 eV and at the same k-point and structures. Where a filled level lies within 0.5 eV of the conduction edge, the lower of a singlet and a triplet is taken. A charged cell's PBEsol start warns of BRMIX, as it begins from neutral atoms. The gases, the alignment, the gap and the edge are VASP's own, the last two from a run at Γ alone.", "cell's_gap_eV": 1.73, "formation_energy_by_charge,_with_the_first_form_at_−1_eV": {"+1": -0.73, "−1": 1.43}, "level_(+1/−1)_with_the_first_form_at_−1,_from_the_conduction_edge_eV": 1.08}], "notes": ["At charge +1, it settled outside the places or the bonding that were searched, and the values are for where it went.", "At charge 0, in relaxed HSE06, the electrons lie in the conduction band, so there is no value.", "At charge 0, the program warns of gap_may_close in relaxed HSE06.", "At charge 0, relaxing in HSE06 led to another structure, with a move of 1.5 Å, so that has no value.", "In the first form at −1, the film doesn't go back once the defect is undone, but in r²SCAN stays 0.62 eV over where it began.", "In the second form at −1, in r²SCAN, the highest filled level lies over the conduction edge or within 0.3 eV of it, so in a larger cell the band may take its electrons."], "note_on_the_runs": "A run of rough relaxations has up to four, with the time of all and the steps of the longest.", "run_times": ["rough r²SCAN relaxations of a search, in our DFT code, 31 runs (168 to 169 atoms): 54 to 688 s each on 8 vCPUs (AMD EPYC, Intel Xeon).", "relaxations with a learned potential, and not DFT, 2 runs (169 atoms): 4 to 5 s each on one shared H100.", "r²SCAN relaxation and single point, in our DFT code, 6 runs (168 to 169 atoms): 215 to 786 s each on 8 vCPUs (AMD EPYC, Intel Xeon).", "single points in HSE06, DD-PBE0, HISS, with the search for lower states, in our DFT code, 2 runs (169 atoms): 39 to 44 s each on one H100.", "HSE06 relaxation and single point, in our DFT code, 2 runs (169 atoms): 24 to 25 s each on one H100.", "r²SCAN force constants by finite differences, in our DFT code, 3 runs (169 atoms): 178 to 524 s each on 8 vCPUs (AMD EPYC, Intel Xeon).", "rough r²SCAN relaxations of a search, in our DFT code, 26 runs (168 to 169 atoms): 124 to 3,127 s each on 4 vCPUs (AMD EPYC, Intel Xeon).", "single points in HSE06, DD-PBE0, HISS, with the search for lower states, in our DFT code, 3 runs (168 to 169 atoms): 49 to 209 s each on one H200.", "HSE06 relaxation and single point, in our DFT code, 3 runs (168 to 169 atoms): 21 to 66 s each on one H200.", "the molecule H₂ in each method, in our DFT code (2 atoms): 68 s on one H200.", "rough r²SCAN relaxations of a search, in our DFT code (168 atoms): 7 s on one H200.", "r²SCAN relaxation and single point, in our DFT code (168 atoms): 17 s on one H200.", "single points in r²SCAN, HSE06, DD-PBE0, HISS, with the search for lower states, in our DFT code (168 atoms): 129 s on one H200.", "single points in HSE06, with the search for lower states, in our DFT code (168 atoms): 38 s on one H200."]}